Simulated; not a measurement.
{"material": "amorphous SiO₂/largely crystalline HfO₂ with an oxide layer of 50% Dy and 50% Y", "family": "dipole layers between amorphous silica and largely crystalline hafnia", "design": {"dopant": "Dy", "codopant": "Y", "share": 50}, "added_cations_1e14_per_cm2": {"Dy": 3.63, "Y": 3.63}, "method": "Learned potentials made this structure. NEP89 quenched the two films, and PET-MAD relaxed them, and then, with every mass set to 25 u, melted the middle of the stack at 5000 K, held it at 3200 K for 4.5 ps, cooled it to 1400 K in 9 ps and then to 100 K, and relaxed it. r²SCAN in our DFT code at 500 eV (PAW, Γ point, dipole correction) then relaxed it for up to 12 steps, towards 0.12 eV/Å. Atoms tagged 0 stayed where the potentials put them, and those tagged 2 moved as one body. The undoped stacks' and crystalline oxides' values were calculated beforehand in our DFT code, with the same PAW files. A threshold shift is the vacuum step of a blank, which is the same stack with a layer of HfO₂, less this stack's. The learned potential is poor for open 4f shells, so it melted Y in place of Dy, and only the DFT relaxation tells the two apart. There Dy is trivalent, with its 4f electrons held in the core, so their levels are left out of the gap.", "check_against_measurements": "This method missed its check: for six elements, differences between mean shifts were 0.32 V off, where 0.25 was allowed and predicting no change gives 0.44. That supports a large change's direction, and not its size. The other quantities are unchecked. Measured with Dy alone, in other stacks: about −0.25 V from a 1 nm cap, of which an unknown share reached the interface (Van Elshocht et al., Journal of Vacuum Science and Technology B 27, 209, 2009). Measured with Y alone, in other stacks: −0.14 V for 0.1 nm of its oxide, and −0.22 V for 0.7 nm (Zheng et al., IEEE Transactions on Electron Devices, 2022).", "limits": "There is no silicon channel, gate metal or fixed charge, and the layer was put at the interface by hand. The potentials have no explicit long-range electrostatics. PET-MAD's energies favour large dipoles more than r²SCAN's do, so it probably exaggerates differences between layers. The slab's free faces can set its gap. The melt's height is fixed by an assumed volume for each oxide, which the added thickness mostly repeats.", "note": "This is one small glass. Its step scatters from glass to glass by 0.6 to 1.2 V, depending on the layer, so only the mean of many is a prediction. A state's shares are as our DFT code divides it among the atoms, and another division would give other shares.", "caution": "Some of these results are doubtful; see the notes after them.", "zero_of_the_shifts": "The blank only adds HfO₂ to HfO₂, which should shift nothing, yet its vacuum step lies 0.26 ± 0.05 V from that of the stack with no layer, for an unknown cause. So the zero of these shifts is unsure by about that much, and those from the blank were mostly more negative than the measured ones.", "threshold_shift_of_all_cells_V": {"mean": -0.301, "standard_error": 0.07, "cells": 128, "mean_from_the_stack_with_no_layer": -0.036}, "r2SCAN": {"vacuum_step_hafnia_less_silica_eV": -1.29, "slab_gap_eV": 4.314, "highest_filled_state_shares": {"O": 0.94, "Si": 0.0, "Hf": 0.01, "Dy": 0.02, "Y": 0.02}, "lowest_empty_state_shares": {"O": 0.41, "Si": 0.0, "Hf": 0.58, "Dy": 0.0, "Y": 0.01}, "threshold_shift_V": -0.355, "largest_force_left_eV_per_angstrom": 0.03, "dopants": {"Dy": {"effective_coordination_number": 5.74, "oxygen_bond_angstrom": 2.27, "share_of_its_oxygens_on_Si": 0.33, "share_of_its_oxygens_on_Hf": 0.81}, "Y": {"effective_coordination_number": 5.07, "oxygen_bond_angstrom": 2.244, "share_of_its_oxygens_on_Si": 0.26, "share_of_its_oxygens_on_Hf": 0.79}}, "Si_O_Si_bridges": 43, "oxygens_on_one_Si": 10, "O_O_bonds": 0}, "structure_from_the_learned_potentials": {"cell_angstrom": [10.5, 10.5, 29.0], "elements": "O O O O O O Si Si Si O O O Si O Si Si Si Si O O O O O Si O O O Si O O Si O O O Si O O O Si O O Si O O O O O Si Si O Si O O O O O Si O O Si O Si O Si Si Si O O Si O O O O Hf Hf O Hf Hf O O Hf O O O Hf O O O O O O O Hf O Hf O O O O O Hf Hf O O O Hf Hf Hf O Hf O Hf O O O Hf O Hf O O O O O Hf O O O O O Hf O O Hf O Hf O O O Hf O O Hf Hf O Dy O O Dy Y O Y O O O Dy Y O O O Dy O O O Y", "tags": "11001100000011010001100001110101101101101100000100001011100001010101011112222112122221212122212121222122211211112112121221211112221211111111221211111111111111111111", "positions_angstrom": [[0.167, 5.763, 12.206], [3.41, 5.421, 10.558], [2.245, 6.961, 5.845], [9.739, 0.756, 5.059], [0.834, 1.309, 10.979], [7.392, 10.197, 9.862], [4.377, 3.445, 6.627], [8.325, 4.834, 6.407], [2.793, 5.748, 6.774], [3.972, 4.904, 5.994], [1.731, 2.239, 8.697], [9.006, 8.667, 5.386], [5.62, 9.631, 13.573], [4.485, 8.794, 12.779], [6.05, 4.673, 8.635], [6.781, 0.376, 11.236], [5.438, 9.182, 6.463], [8.047, 7.608, 6.184], [8.058, 1.578, 6.83], [2.932, 2.692, 11.282], [3.843, 7.946, 10.329], [2.16, 9.079, 7.596], [0.265, 2.458, 6.635], [9.608, 6.411, 8.418], [4.755, 3.789, 8.187], [6.881, 3.868, 9.774], [2.249, 7.441, 12.469], [0.846, 10.193, 11.19], [3.973, 8.956, 5.788], [8.898, 3.931, 11.519], [6.451, 1.424, 6.707], [7.265, 1.882, 11.5], [2.348, 4.991, 13.5], [10.213, 9.863, 7.266], [10.093, 4.876, 10.997], [0.724, 3.924, 10.371], [1.187, 9.284, 5.188], [5.59, 6.103, 9.255], [1.394, 6.234, 13.132], [9.506, 5.06, 7.52], [9.485, 5.96, 9.948], [10.024, 6.142, 15.513], [5.422, 9.258, 8.106], [1.712, 4.614, 7.245], [3.032, 2.526, 6.513], [6.487, 8.022, 6.057], [5.645, 2.652, 5.995], [4.01, 6.492, 9.561], [9.346, 2.083, 5.969], [3.34, 6.514, 8.086], [2.411, 8.58, 6.06], [6.914, 4.845, 7.254], [6.165, 8.804, 14.827], [8.411, 7.38, 7.792], [0.575, 9.448, 9.768], [6.873, 9.981, 12.572], [1.626, 2.575, 10.304], [0.404, 7.352, 8.189], [8.251, 6.157, 5.47], [1.647, 2.975, 7.268], [6.047, 0.08, 5.904], [3.281, 8.462, 11.757], [5.942, 1.275, 8.24], [7.361, 3.501, 11.289], [10.173, 9.781, 5.645], [5.921, 10.419, 9.112], [8.738, 3.546, 5.485], [5.228, 0.293, 10.578], [0.667, 8.96, 8.21], [4.873, 5.623, 14.064], [2.466, 9.894, 11.6], [4.984, 0.544, 14.053], [1.685, 9.932, 15.911], [1.94, 4.336, 22.409], [8.937, 4.33, 22.415], [0.188, 0.195, 22.117], [0.193, 6.92, 23.51], [7.265, 7.967, 19.85], [4.082, 2.953, 14.056], [7.191, 5.445, 22.13], [9.122, 10.312, 17.981], [7.191, 0.196, 22.124], [5.442, 5.776, 23.941], [0.172, 2.916, 21.926], [3.689, 1.667, 23.51], [0.182, 9.103, 18.208], [1.938, 0.527, 23.927], [0.26, 6.407, 16.951], [5.437, 2.964, 23.895], [3.715, 8.872, 18.026], [1.948, 8.22, 23.873], [3.707, 8.169, 21.922], [0.184, 1.668, 23.509], [5.548, 4.082, 20.289], [3.698, 6.922, 23.51], [8.712, 7.022, 15.043], [8.944, 8.217, 23.887], [6.648, 6.39, 16.586], [1.944, 5.78, 23.933], [1.932, 2.966, 23.876], [5.444, 9.581, 22.406], [0.151, 7.966, 19.842], [8.94, 0.522, 23.935], [3.693, 0.196, 22.115], [5.448, 8.218, 23.885], [7.151, 2.797, 19.814], [5.575, 2.034, 15.531], [5.443, 4.331, 22.418], [9.423, 4.654, 15.392], [3.6, 2.859, 19.774], [1.776, 4.026, 20.268], [1.947, 1.528, 16.612], [5.435, 0.521, 23.933], [8.915, 3.843, 20.386], [1.972, 9.107, 20.372], [7.187, 1.668, 23.517], [5.306, 1.698, 19.484], [8.939, 9.581, 22.408], [0.014, 3.902, 18.149], [8.946, 5.774, 23.939], [3.697, 2.917, 21.929], [1.999, 1.854, 18.833], [3.695, 5.444, 22.125], [3.518, 4.69, 15.249], [8.896, 1.587, 19.089], [5.191, 3.968, 16.197], [8.942, 9.555, 16.08], [8.931, 2.965, 23.893], [7.185, 2.914, 21.932], [1.942, 9.586, 22.402], [6.744, 1.054, 16.886], [0.19, 5.442, 22.124], [3.706, 8.055, 19.81], [10.233, 1.22, 16.782], [0.077, 2.821, 19.772], [5.516, 6.911, 19.502], [7.29, 9.03, 18.057], [8.942, 9.426, 20.194], [1.723, 5.008, 17.958], [3.599, 4.345, 18.511], [0.187, 8.167, 21.924], [7.196, 6.922, 23.517], [7.452, 8.141, 16.111], [7.197, 8.166, 21.927], [6.893, 5.042, 14.659], [0.024, 9.874, 12.518], [7.302, 3.788, 18.139], [5.614, 5.176, 18.116], [5.268, 0.002, 18.141], [5.38, 9.36, 20.239], [10.484, 10.388, 14.68], [2.084, 3.578, 16.395], [8.918, 6.903, 19.671], [3.954, 1.258, 16.719], [4.222, 4.441, 12.232], [8.818, 3.009, 16.723], [0.726, 6.767, 14.526], [2.959, 6.107, 16.593], [1.866, 6.85, 19.096], [1.906, 8.094, 16.932], [1.464, 1.547, 14.537], [6.459, 4.265, 12.374], [7.313, 2.928, 15.016], [3.003, 1.352, 13.09]]}, "structure_after_r2SCAN": {"cell_angstrom": [10.5, 10.5, 29.0], "elements": "O O O O O O Si Si Si O O O Si O Si Si Si Si O O O O O Si O O O Si O O Si O O O Si O O O Si O O Si O O O O O Si Si O Si O O O O O Si O O Si O Si O Si Si Si O O Si O O O O Hf Hf O Hf Hf O O Hf O O O Hf O O O O O O O Hf O Hf O O O O O Hf Hf O O O Hf Hf Hf O Hf O Hf O O O Hf O Hf O O O O O Hf O O O O O Hf O O Hf O Hf O O O Hf O O Hf Hf O Dy O O Dy Y O Y O O O Dy Y O O O Dy O O O Y", "tags": "11001100000011010001100001110101101101101100000100001011100001010101011112222112122221212122212121222122211211112112121221211112221211111111221211111111111111111111", "positions_angstrom": [[0.042, 5.718, 12.176], [3.35, 5.406, 10.535], [2.245, 6.961, 5.845], [9.739, 0.756, 5.059], [0.811, 1.292, 10.985], [7.37, 10.166, 9.862], [4.377, 3.445, 6.627], [8.325, 4.834, 6.407], [2.793, 5.748, 6.774], [3.972, 4.904, 5.994], [1.731, 2.239, 8.697], [9.006, 8.667, 5.386], [5.498, 9.504, 13.492], [4.393, 8.66, 12.684], [6.05, 4.673, 8.635], [6.742, 0.305, 11.243], [5.438, 9.182, 6.463], [8.047, 7.608, 6.184], [8.058, 1.578, 6.83], [2.918, 2.647, 11.207], [3.746, 7.931, 10.265], [2.16, 9.079, 7.596], [0.265, 2.458, 6.635], [9.608, 6.411, 8.418], [4.755, 3.789, 8.187], [6.867, 3.808, 9.74], [2.119, 7.378, 12.412], [0.748, 10.17, 11.15], [3.973, 8.956, 5.788], [8.863, 3.836, 11.466], [6.451, 1.424, 6.707], [7.229, 1.808, 11.518], [2.239, 4.893, 13.376], [10.213, 9.863, 7.266], [10.022, 4.823, 10.959], [0.689, 3.904, 10.349], [1.187, 9.284, 5.188], [5.574, 6.081, 9.288], [1.292, 6.152, 13.071], [9.506, 5.06, 7.52], [9.433, 5.929, 9.928], [9.846, 5.912, 15.354], [5.422, 9.258, 8.106], [1.712, 4.614, 7.245], [3.032, 2.526, 6.513], [6.487, 8.022, 6.057], [5.645, 2.652, 5.995], [3.983, 6.465, 9.556], [9.346, 2.083, 5.969], [3.34, 6.514, 8.086], [2.411, 8.58, 6.06], [6.914, 4.845, 7.254], [5.936, 8.654, 14.77], [8.411, 7.38, 7.792], [0.51, 9.454, 9.731], [6.8, 9.864, 12.554], [1.589, 2.561, 10.285], [0.404, 7.352, 8.189], [8.251, 6.157, 5.47], [1.647, 2.975, 7.268], [6.047, 0.08, 5.904], [3.16, 8.383, 11.696], [5.942, 1.275, 8.24], [7.325, 3.42, 11.254], [10.173, 9.781, 5.645], [5.909, 10.418, 9.107], [8.738, 3.546, 5.485], [5.197, 0.268, 10.567], [0.667, 8.96, 8.21], [4.74, 5.48, 13.992], [2.35, 9.818, 11.574], [4.844, 0.418, 13.914], [1.498, 9.745, 15.736], [1.673, 3.999, 22.165], [8.67, 3.993, 22.171], [-0.079, -0.142, 21.874], [-0.074, 6.583, 23.267], [7.01, 7.691, 19.61], [3.962, 2.817, 13.914], [6.924, 5.108, 21.886], [8.894, 10.055, 17.76], [6.924, -0.141, 21.88], [5.175, 5.439, 23.698], [-0.095, 2.579, 21.682], [3.422, 1.33, 23.266], [-0.055, 8.832, 17.976], [1.671, 0.19, 23.684], [0.017, 6.158, 16.821], [5.17, 2.627, 23.651], [3.452, 8.62, 17.794], [1.681, 7.883, 23.63], [3.44, 7.832, 21.678], [-0.083, 1.331, 23.266], [5.312, 3.768, 20.051], [3.431, 6.585, 23.266], [8.513, 6.743, 14.851], [8.677, 7.88, 23.644], [6.501, 6.165, 16.484], [1.677, 5.443, 23.69], [1.664, 2.629, 23.632], [5.176, 9.244, 22.162], [-0.106, 7.676, 19.594], [8.673, 0.185, 23.691], [3.425, -0.141, 21.872], [5.181, 7.881, 23.641], [6.918, 2.479, 19.57], [5.417, 1.858, 15.403], [5.176, 3.994, 22.174], [9.317, 4.406, 15.181], [3.386, 2.554, 19.545], [1.528, 3.733, 20.033], [1.763, 1.29, 16.437], [5.167, 0.184, 23.689], [8.664, 3.54, 20.145], [1.703, 8.836, 20.129], [6.92, 1.331, 23.273], [5.071, 1.391, 19.255], [8.672, 9.244, 22.164], [-0.201, 3.622, 17.936], [8.679, 5.437, 23.695], [3.43, 2.58, 21.685], [1.769, 1.568, 18.615], [3.428, 5.107, 21.881], [3.352, 4.503, 15.125], [8.673, 1.306, 18.869], [5.017, 3.772, 16.058], [8.761, 9.295, 15.863], [8.663, 2.628, 23.649], [6.918, 2.578, 21.688], [1.674, 9.248, 22.158], [6.573, 0.817, 16.717], [-0.078, 5.105, 21.88], [3.442, 7.783, 19.569], [10.027, 0.976, 16.578], [-0.163, 2.533, 19.552], [5.253, 6.653, 19.295], [7.068, 8.792, 17.834], [8.69, 9.132, 19.964], [1.51, 4.74, 17.785], [3.384, 4.067, 18.323], [-0.08, 7.83, 21.681], [6.928, 6.584, 23.273], [7.274, 7.896, 15.939], [6.93, 7.829, 21.683], [6.757, 4.863, 14.555], [-0.167, 9.801, 12.384], [7.081, 3.5, 17.92], [5.41, 4.906, 17.963], [5.046, -0.293, 17.898], [5.122, 9.084, 19.998], [10.292, 10.241, 14.522], [1.906, 3.354, 16.21], [8.648, 6.627, 19.404], [3.77, 1.053, 16.541], [4.176, 4.345, 12.155], [8.65, 2.776, 16.532], [0.599, 6.649, 14.476], [2.755, 5.883, 16.458], [1.636, 6.584, 18.903], [1.661, 7.852, 16.703], [1.307, 1.371, 14.37], [6.406, 4.195, 12.312], [7.139, 2.736, 14.856], [2.873, 1.248, 12.96]]}, "notes_on_the_results": {"known_limit": "Where our DFT code holds a lanthanide's 4f shell in the core, it uses pslibrary's PAW files with an added f projector. That projector was set by agreement with VASP, so a repeat in VASP isn't wholly independent. "}, "run_times": ["melt and quench of 2 cells with the learned potential PET-MAD, 64 runs (164 atoms): 2,441 to 5,552 s each on 4 vCPUs (AMD EPYC, Intel Xeon).", "r²SCAN relaxation in our DFT code, 128 runs (164 atoms): 108 to 2,228 s each on 16 vCPUs (AMD EPYC, Intel Xeon).", "HSE06 single point in our DFT code, 4 runs (164 atoms): 458 to 1,429 s each on 16 vCPUs (AMD EPYC, Intel Xeon)."]}